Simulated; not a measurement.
{"material": "amorphous SiO₂/largely crystalline HfO₂ with an oxide layer of Sr, at 3.6×10¹⁴ cations/cm²", "family": "thinner and thicker dipole layers between amorphous silica and largely crystalline hafnia", "design": {"dopant": "Sr", "codopant": null, "share": 50, "cations": 4}, "added_cations_1e14_per_cm2": {"Sr": 3.63}, "method": "Learned potentials made this structure. NEP89 quenched the two films, and PET-MAD relaxed them, and then, with every mass set to 25 u, melted the middle of the stack at 5000 K, held it at 3200 K for 4.5 ps, cooled it to 1400 K in 9 ps and then to 100 K, and relaxed it. r²SCAN at 500 eV (PAW, Γ point, dipole correction) then relaxed it for up to 12 steps, towards 0.12 eV/Å. Atoms tagged 0 stayed where the potentials put them, and those tagged 2 moved as one body. The undoped stacks' and crystalline oxides' values were calculated beforehand in the DFT code, with the same PAW files. A threshold shift is the vacuum step of a blank, which is the same stack with a layer of HfO₂, less this stack's. The blank's layer has as many cations as this one. What HSE06 adds to the blank is taken from a blank with eight. No cell was tested for whether bonds still join the silica to the hafnia.", "check_against_measurements": "At this dose the method failed its check. With La, Al and Y, mean shifts from the blank were 0.165 V off, where predicting no shift gives 0.166, though the three came out in the measured order. From the stack with no layer, which wasn't the check's zero, they were 0.05 V off. The measured values were interpolated or scaled from other doses, and the other elements and quantities are unchecked at this one. Measured with Sr alone, in other stacks: the most negative of five caps of unknown dose (Kirsch et al., Applied Physics Letters, 2008), whose shifts were 0.25 to 0.6 V in size (Sivasubramani et al., VLSI Symposium 2007).", "limits": "There is no silicon channel, gate metal or fixed charge, and the layer was put at the interface by hand. The potentials have no explicit long-range electrostatics. PET-MAD's energies favour large dipoles more than r²SCAN's do, so it probably exaggerates differences between layers. The slab's free faces can set its gap. The melt's height is fixed by an assumed volume for each oxide, which the added thickness mostly repeats.", "note": "This is one small glass. Its step scatters from glass to glass by 0.6 to 1.2 V, depending on the layer, so only the mean of many is a prediction. A state's shares are as the DFT code divides it among the atoms, and another division would give other shares.", "zero_of_the_shifts": "The blank only adds HfO₂ to HfO₂, which should shift nothing, yet its vacuum step lies 0.21 ± 0.05 V from that of the stack with no layer, for an unknown cause. So the zero of these shifts is unsure by about that much, and those from the blank were mostly more negative than the measured ones.", "threshold_shift_of_all_cells_V": {"mean": -0.639, "standard_error": 0.076, "cells": 128, "mean_from_the_stack_with_no_layer": -0.425}, "r2SCAN": {"vacuum_step_hafnia_less_silica_eV": -1.752, "slab_gap_eV": 3.942, "highest_filled_state_shares": {"O": 0.94, "Si": 0.04, "Hf": 0.0, "Sr": 0.02}, "lowest_empty_state_shares": {"O": 0.4, "Si": 0.0, "Hf": 0.6, "Sr": 0.0}, "threshold_shift_V": 0.22, "largest_force_left_eV_per_angstrom": 0.082, "dopants": {"Sr": {"effective_coordination_number": 5.21, "oxygen_bond_angstrom": 2.497, "share_of_its_oxygens_on_Si": 0.48, "share_of_its_oxygens_on_Hf": 0.67}}, "Si_O_Si_bridges": 44, "oxygens_on_one_Si": 8, "O_O_bonds": 0}, "structure_from_the_learned_potentials": {"cell_angstrom": [10.5, 10.5, 28.0], "elements": "O O O O O O Si O Si Si Si O O O O O Si Si Si O O O O O O Si Si Si O O O Si O O O O Si O O O O Si O O O O Si Si O O Si Si O O Si O O O O O Si Si Si Si O O O Si O O O Si O O Hf O O Hf Hf Hf O O O Hf O O O O Hf O O O Hf O O Hf O O O O Hf O Hf O O Hf O O O O O O Hf Hf Hf O Hf Hf O O O Hf Hf O Hf O O O Hf O Hf O O O O O O O O Hf Hf O O Hf Sr O Sr O Sr Sr O O", "tags": "01000110010010111010110110011101111010000110111101110000110000011010101022221112112112212212212122211122122221112211111112221112121121212122221111111111", "positions_angstrom": [[2.609, 7.785, 8.364], [8.537, 1.656, 12.609], [5.663, 5.964, 8.581], [4.306, 8.141, 6.416], [8.296, 1.01, 6.253], [7.466, 4.798, 11.395], [10.105, 1.18, 12.508], [8.242, 5.737, 7.576], [5.286, 4.387, 8.515], [7.545, 2.506, 13.549], [10.488, 8.053, 6.53], [6.395, 3.799, 7.506], [3.042, 2.027, 12.059], [2.153, 3.563, 5.796], [5.493, 3.709, 9.999], [1.357, 9.921, 9.332], [1.924, 3.24, 11.922], [8.825, 5.439, 6.09], [1.281, 8.25, 9.19], [3.838, 4.085, 7.853], [4.391, 0.857, 10.21], [2.434, 4.451, 12.876], [0.274, 1.742, 6.086], [6.205, 3.058, 12.684], [5.272, 8.486, 11.749], [6.728, 1.001, 6.583], [0.624, 3.317, 6.33], [4.027, 8.487, 12.796], [7.961, 6.749, 9.812], [10.156, 0.209, 11.144], [6.477, 1.127, 8.211], [5.668, 0.26, 9.365], [0.521, 2.577, 12.448], [6.738, 10.239, 10.522], [4.83, 5.205, 11.979], [6.797, 8.0, 7.6], [0.508, 3.676, 9.5], [1.538, 8.068, 6.012], [9.853, 0.628, 8.28], [2.889, 5.972, 6.341], [6.051, 10.086, 6.159], [3.619, 5.578, 13.025], [0.556, 2.089, 9.827], [4.785, 4.361, 5.436], [3.081, 9.791, 12.273], [1.769, 4.033, 10.488], [3.895, 0.682, 11.755], [0.226, 0.533, 9.622], [9.567, 6.902, 5.792], [9.736, 4.598, 10.01], [6.298, 9.754, 12.042], [8.716, 5.649, 10.753], [9.976, 4.324, 5.76], [4.895, 9.647, 8.481], [7.15, 6.618, 8.393], [6.222, 2.207, 5.599], [4.642, 8.586, 14.289], [1.052, 7.611, 10.595], [7.487, 4.775, 5.327], [0.604, 3.731, 7.885], [3.409, 4.463, 6.319], [5.507, 8.925, 7.162], [6.265, 3.812, 5.885], [5.976, 4.186, 11.484], [3.099, 7.131, 12.709], [0.049, 7.833, 8.182], [0.083, 0.267, 13.717], [2.859, 7.511, 6.781], [6.983, 1.704, 14.855], [9.984, 9.557, 6.181], [7.24, 9.318, 13.271], [9.77, 0.587, 6.674], [8.84, 3.652, 20.659], [1.847, 8.903, 20.666], [7.09, 10.317, 21.144], [3.59, 1.257, 22.673], [0.329, 2.48, 18.154], [3.706, 0.875, 17.255], [1.849, 3.706, 18.526], [5.342, 2.404, 22.247], [10.388, 6.198, 14.91], [5.288, 10.063, 16.749], [3.596, 8.948, 22.624], [1.95, 8.903, 18.506], [7.902, 9.544, 16.386], [1.844, 6.181, 20.856], [7.093, 6.508, 22.668], [0.103, 4.969, 18.987], [7.092, 5.066, 21.143], [1.843, 3.653, 20.662], [5.513, 2.123, 17.261], [5.345, 3.65, 20.66], [3.592, 10.316, 21.148], [7.016, 7.502, 18.922], [8.842, 8.901, 20.662], [6.51, 8.554, 15.127], [0.094, 6.507, 22.671], [5.341, 0.929, 20.859], [7.093, 1.258, 22.669], [5.296, 0.484, 12.585], [8.795, 5.706, 13.968], [5.553, 4.838, 16.964], [8.841, 2.404, 22.244], [3.594, 3.699, 22.618], [1.683, 4.695, 16.817], [1.844, 7.652, 22.248], [1.843, 0.931, 20.858], [0.092, 1.259, 22.671], [3.594, 6.506, 22.669], [3.609, 4.902, 19.009], [8.334, 3.815, 14.079], [3.713, 10.185, 19.049], [0.092, 10.318, 21.147], [3.593, 5.066, 21.142], [8.641, 8.881, 18.501], [3.411, 2.418, 18.557], [5.163, 3.687, 18.546], [7.184, 6.082, 17.42], [8.805, 4.726, 16.938], [2.975, 1.879, 15.755], [3.665, 7.743, 18.535], [5.343, 7.653, 22.244], [1.842, 2.404, 22.246], [0.092, 8.949, 22.622], [5.352, 8.732, 18.497], [1.297, 7.448, 17.337], [7.062, 10.166, 18.905], [8.842, 0.928, 20.856], [0.092, 5.967, 16.921], [5.341, 8.901, 20.66], [7.01, 0.86, 16.749], [9.015, 7.226, 17.453], [5.343, 6.178, 20.854], [5.807, 7.533, 16.764], [7.09, 8.95, 22.619], [10.481, 9.66, 18.931], [7.092, 3.701, 22.62], [8.358, 1.873, 17.66], [0.09, 3.7, 22.618], [0.092, 5.068, 21.144], [8.843, 7.653, 22.247], [8.843, 6.18, 20.856], [2.067, 10.197, 17.028], [9.088, 3.478, 18.513], [0.63, 1.235, 15.919], [7.444, 6.762, 14.941], [4.763, 3.203, 14.973], [7.119, 4.615, 18.99], [0.53, 8.459, 12.587], [3.546, 6.364, 16.597], [4.166, 5.454, 14.494], [9.321, 6.332, 12.115]]}, "structure_after_r2SCAN": {"cell_angstrom": [10.5, 10.5, 28.0], "elements": "O O O O O O Si O Si Si Si O O O O O Si Si Si O O O O O O Si Si Si O O O Si O O O O Si O O O O Si O O O O Si Si O O Si Si O O Si O O O O O Si Si Si Si O O O Si O O O Si O O Hf O O Hf Hf Hf O O O Hf O O O O Hf O O O Hf O O Hf O O O O Hf O Hf O O Hf O O O O O O Hf Hf Hf O Hf Hf O O O Hf Hf O Hf O O O Hf O Hf O O O O O O O O Hf Hf O O Hf Sr O Sr O Sr Sr O O", "tags": "01000110010010111010110110011101111010000110111101110000110000011010101022221112112112212212212122211122122221112211111112221112121121212122221111111111", "positions_angstrom": [[2.609, 7.785, 8.364], [8.64, 1.891, 12.369], [5.663, 5.964, 8.581], [4.306, 8.141, 6.416], [8.296, 1.01, 6.253], [7.46, 4.77, 11.095], [10.166, 1.294, 12.414], [8.242, 5.737, 7.576], [5.286, 4.387, 8.515], [7.648, 2.699, 13.337], [10.488, 8.053, 6.53], [6.395, 3.799, 7.506], [3.174, 2.215, 11.996], [2.153, 3.563, 5.796], [5.407, 3.651, 9.953], [1.391, 9.96, 9.266], [2.021, 3.374, 11.869], [8.825, 5.439, 6.09], [1.281, 8.282, 9.185], [3.838, 4.085, 7.853], [4.404, 0.929, 10.145], [2.474, 4.64, 12.779], [0.274, 1.742, 6.086], [6.244, 3.165, 12.55], [5.298, 8.624, 11.65], [6.728, 1.001, 6.583], [0.624, 3.317, 6.33], [4.036, 8.662, 12.672], [7.996, 6.843, 9.776], [10.236, 0.244, 11.125], [6.477, 1.127, 8.211], [5.658, 0.286, 9.325], [0.662, 2.654, 12.459], [6.793, 10.321, 10.422], [4.863, 5.326, 11.811], [6.797, 8.0, 7.6], [0.528, 3.724, 9.491], [1.538, 8.068, 6.012], [9.853, 0.628, 8.28], [2.889, 5.972, 6.341], [6.051, 10.086, 6.159], [3.657, 5.778, 12.834], [0.544, 2.136, 9.834], [4.785, 4.361, 5.436], [3.111, 9.979, 12.199], [1.833, 4.08, 10.408], [3.957, 0.837, 11.702], [0.267, 0.568, 9.591], [9.567, 6.902, 5.792], [9.818, 4.7, 10.022], [6.339, 9.876, 11.917], [8.721, 5.714, 10.712], [9.976, 4.324, 5.76], [4.895, 9.647, 8.481], [7.15, 6.618, 8.393], [6.222, 2.207, 5.599], [4.643, 8.79, 14.171], [1.014, 7.699, 10.609], [7.487, 4.775, 5.327], [0.604, 3.731, 7.885], [3.409, 4.463, 6.319], [5.507, 8.925, 7.162], [6.265, 3.812, 5.885], [5.974, 4.252, 11.342], [3.12, 7.315, 12.522], [0.049, 7.833, 8.182], [0.026, 0.423, 13.689], [2.859, 7.511, 6.781], [7.145, 1.879, 14.642], [9.984, 9.557, 6.181], [7.342, 9.484, 13.1], [9.77, 0.587, 6.674], [8.985, 4.241, 20.301], [1.992, 9.492, 20.308], [7.235, 10.905, 20.786], [3.735, 1.846, 22.315], [0.474, 3.086, 17.738], [3.872, 1.387, 16.858], [1.997, 4.278, 18.178], [5.487, 2.993, 21.889], [10.527, 6.748, 14.61], [5.434, 10.51, 16.382], [3.74, 9.537, 22.266], [2.068, 9.508, 18.142], [8.041, 9.934, 16.198], [1.988, 6.77, 20.498], [7.238, 7.096, 22.31], [0.244, 5.551, 18.616], [7.236, 5.655, 20.785], [1.987, 4.242, 20.304], [5.705, 2.578, 17.022], [5.49, 4.239, 20.302], [3.736, 10.905, 20.79], [7.154, 8.075, 18.614], [8.986, 9.49, 20.304], [6.544, 9.038, 14.954], [0.238, 7.096, 22.313], [5.485, 1.518, 20.501], [7.237, 1.847, 22.311], [5.372, 0.605, 12.498], [8.84, 5.954, 14.076], [5.73, 5.322, 16.64], [8.986, 2.993, 21.886], [3.738, 4.288, 22.26], [1.852, 5.267, 16.471], [1.989, 8.241, 21.89], [1.987, 1.52, 20.5], [0.236, 1.848, 22.313], [3.739, 7.094, 22.311], [3.764, 5.449, 18.66], [8.341, 4.054, 13.878], [3.855, 10.759, 18.685], [0.237, 10.906, 20.789], [3.737, 5.655, 20.785], [8.794, 9.391, 18.176], [3.527, 2.984, 18.099], [5.306, 4.211, 18.205], [7.323, 6.644, 17.1], [8.977, 5.269, 16.426], [3.254, 2.348, 15.304], [3.75, 8.301, 18.242], [5.488, 8.242, 21.886], [1.987, 2.992, 21.888], [0.236, 9.538, 22.264], [5.446, 9.25, 18.203], [1.472, 8.076, 16.9], [7.193, 10.746, 18.574], [8.987, 1.517, 20.498], [0.301, 6.564, 16.608], [5.485, 9.49, 20.302], [7.197, 1.284, 16.604], [9.21, 7.678, 17.285], [5.488, 6.767, 20.496], [5.854, 7.994, 16.555], [7.234, 9.538, 22.261], [10.626, 10.219, 18.59], [7.237, 4.289, 22.263], [8.518, 2.448, 17.354], [0.234, 4.289, 22.26], [0.237, 5.657, 20.786], [8.988, 8.242, 21.89], [8.988, 6.769, 20.499], [2.18, 10.81, 16.677], [9.233, 4.074, 18.119], [0.878, 1.893, 15.445], [7.529, 7.185, 14.901], [5.1, 3.67, 14.762], [7.309, 5.17, 18.626], [0.44, 8.555, 12.619], [3.698, 6.913, 16.248], [4.265, 5.772, 14.279], [9.173, 6.386, 12.136]]}, "run_times": ["melt and quench of 2 cells with the learned potential PET-MAD, 64 runs (152 atoms): 2,214 to 6,472 s each on 4 vCPUs (AMD EPYC, Intel Xeon).", "r²SCAN relaxation, 128 runs (152 atoms): 79 to 532 s each on 16 vCPUs (AMD EPYC, Intel Xeon).", "HSE06 single point, 4 runs (152 atoms): 392 to 471 s each on 16 vCPUs (AMD EPYC)."]}